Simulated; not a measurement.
{"formula": "Cu2CdSnTe4", "space_group": "I-42m", "property": "Raman spectrum", "method": {"name": "harmonic modes at Γ, from force constants by displacements in r²SCAN+rVV10, and Born charges and Raman tensors by perturbation theory in r²SCAN, with Placzek's formula for a powder's areas at 532 nm and 300 K, off resonance", "program": "The DFT code, with our own scripts for the modes, their symmetries and their areas", "known_error": "In our tests on 40 insulators, half of 110 measured Raman lines were met within 1.4%, and nine in ten within 7%."}, "notes": ["Strongest means of largest area. Widths aren't calculated, and a narrow line may stand taller.", "Polar modes are given at their transverse frequencies, with only the Raman area that is scattered near those. Their longitudinal and oblique waves scatter at other frequencies, and are left out of the lines, the total and the shares.", "Stability away from Γ wasn't calculated.", "The remaining notes are on the crystal's structure and ground state.", "r²SCAN+rVV10 puts Cu's and Ag's filled d levels too high, so such a compound's gap is typically 0.6 to 1.1 eV too narrow, and can close.", "With spin–orbit coupling a gap in r²SCAN+rVV10 is usually too narrow, so it needn't be nearer the real one than the gap without."], "caution": "Some of these results are doubtful; see the notes after them.", "values": {"lines_allowed_by_symmetry": 14, "strongest_line_cm-1": null, "strongest_line_percent_of_area": null, "strongest_line_efficiency_1e-9_per_cm_per_sr": null, "total_efficiency_1e-9_per_cm_per_sr": null, "lines": [{"frequency_cm-1": 42, "symmetry": "E", "area_percent_of_strongest": null, "kinetic_energy_and_motion": "Te 49%, Cd 24%, Cu 22%"}, {"frequency_cm-1": 66, "symmetry": "E", "area_percent_of_strongest": null, "kinetic_energy_and_motion": "Te 49%, Sn 24%"}, {"frequency_cm-1": 127, "symmetry": "A1", "area_percent_of_strongest": null, "kinetic_energy_and_motion": "Te 100%"}, {"frequency_cm-1": 130, "symmetry": "E", "area_percent_of_strongest": null, "kinetic_energy_and_motion": "Cd 42%, Cu 35%, Te 21%"}, {"frequency_cm-1": 136, "symmetry": "B2", "area_percent_of_strongest": null, "kinetic_energy_and_motion": "Cu 82%; stretches Cu–Te"}, {"frequency_cm-1": 139, "symmetry": "A1", "area_percent_of_strongest": null, "kinetic_energy_and_motion": "Te 100%"}, {"frequency_cm-1": 156, "symmetry": "E", "area_percent_of_strongest": null, "kinetic_energy_and_motion": "Cu 52%, Te 36%; stretches Cu–Te"}, {"frequency_cm-1": 170, "symmetry": "E", "area_percent_of_strongest": null, "kinetic_energy_and_motion": "Cu 61%, Te 39%; stretches Cu–Te"}, {"frequency_cm-1": 177, "symmetry": "E", "area_percent_of_strongest": null, "kinetic_energy_and_motion": "Sn 50%, Te 48%"}, {"frequency_cm-1": 191, "symmetry": "B2", "area_percent_of_strongest": null, "kinetic_energy_and_motion": "Sn 58%, Te 42%"}], "other_lines_cm-1": [60, 61, 162, 163], "optical_modes_by_where_symmetry_allows_them": {"Raman": "2A1 + 2B1", "Raman and infrared": "4B2 + 6E", "neither Raman nor infrared": "A2"}, "mean_electronic_permittivity": null}, "structure": {"cell": {"a": 6.218, "c": 12.3}, "sites": [["Cu", "4d", 0, 0.5, 0.25], ["Cd", "2a", 0, 0, 0], ["Sn", "2b", 0, 0, 0.5], ["Te", "8i", 0.2479, 0.2479, 0.358]], "relaxed_in": "r²SCAN+rVV10", "starting_structure": "a calculated one from the Materials Project"}, "ground_state": {"method": "r²SCAN+rVV10", "program": "dft", "energy_above_hull_meV_per_atom": 12, "magnetic_order": "none"}, "notes_on_the_results": {"notes": ["Of the 14 lines, 10 are described in full.", "In r²SCAN+rVV10 the crystal has almost no gap, so any laser would be in resonance.", "In r²SCAN+rVV10 the least direct gap is only 0.19 eV, which is too small for us to rely on the response to a field.", "The response to a field didn't converge with the k-points.", "The DFT code puts the error of ε∞ at 12.", "In r²SCAN+rVV10 the least direct gap is only 0.19 eV, which is too small for us to rely on a response of third order.", "The program's own bound on the numerical error of the Raman tensors, in r²SCAN, stayed over a quarter of their largest entry on the meshes that were tried. That happens where the bands are light and the gap is narrow, and here the gap on the k-mesh is about 0.2 eV. So the lines' areas, the permittivity and any longitudinal frequency are unsettled, and nothing that rests on them counts as a value.", "Its lines under 50 cm⁻¹ aren't counted among the strongest, in the shares or in the efficiencies. They lie close to the laser's own line, and their areas go nearly as the inverse square of an unsure frequency. As calculated, and in percent of the strongest line above 50 cm⁻¹, the area is 16 at 42 cm⁻¹.", "By the unsettled areas, the line of largest area above 50 cm⁻¹, at 139 cm⁻¹ and of symmetry A1, has an efficiency of 149510 × 10⁻⁹ per cm and steradian, and 50% of the area of all the transverse lines above 50 cm⁻¹. Together, they have 301270 in the same unit.", "The Raman tensors hadn't settled with the k-points and the real-space grids. The DFT code bounds their error by 680% of the largest entry, and a strength goes as their square.", "With a least direct gap of only 0.19 eV in r²SCAN+rVV10, the Raman strengths are rough, and in our test a gap of 1.2 eV gave ZnO the wrong strongest line. They grow fast as a gap narrows, so any error in the gap shows in them, and a laser of 2.33 eV that is near the real gap, or above it, gives other strengths, by resonance.", "Spin–orbit coupling, which this spectrum leaves out, closes the crystal's calculated gap, and if it closes the real one these values don't hold."]}, "run_times": {"this_property": ["r²SCAN+rVV10 finite-difference Γ-point phonons with their ground state, 2 runs (8 atoms): 7.3 min (800 k-points) and 8.0 min (144 k-points) on 16 vCPUs.", "r²SCAN DFPT permittivity and Born charges with their ground state (8 atoms, 144 k-points, 1,152-point k-mesh for the field's response in a reduced basis): 4.9 min on 16 vCPUs (Intel Xeon).", "r²SCAN DFPT permittivity and Born charges with their ground state (8 atoms, 800 k-points, 1,920-point k-mesh for the field's response in a reduced basis): 28 min on 32 vCPUs (AMD EPYC).", "r²SCAN DFPT Raman tensors and χ⁽²⁾ with their ground state, 2 runs (8 atoms): 40 min (4×4×4 k-mesh, 288-point k-mesh for the field's response in a reduced basis) and 63 min (5×5×5 k-mesh, 640-point k-mesh for the field's response in a reduced basis) on 16 vCPUs.", "Together these used 48 vCPU-hours."]}}